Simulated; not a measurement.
{"formula": "YMg2Ag2Sn2", "space_group": "R-3m", "property": "optical response and colour of a metal", "method": {"name": "r²SCAN", "program": "dft", "known_error": "In our tests on 21 metals, its reflectance near 633 nm missed the measured one by 4 percentage points in the median, but by 19 to 28 in copper, TiN and AuAl₂, and in an earlier test by 38 in VN."}, "notes": ["The spectrum is that of independent particles, without local fields or spin–orbit coupling. The free electrons' damping isn't calculated, but taken as 0.1 eV. The transitions between bands are smeared by 0.1 eV, and their lifetimes, which would smooth peaks and dips, are left out.", "A reflectance is a flat surface's at normal incidence, and the colour is that of its mirror reflection in daylight. They and ε are means over polarisations. The film is free-standing and has that mean ε, and the sunlight is AM1.5G. The sphere is far smaller than the wavelength, and a value for a range is a mean over photon energy.", "r²SCAN puts the filled d bands of Ag too high, so any transitions from them begin too low, in a true metal by some tenths of an eV.", "The lowest plasmon is taken as the first energy at which ε₁ rises through zero with an ε₂ under 2, or under 5 if that zero is sharp. The strongest peak of energy loss can lie far higher. Over 8 eV ε₁ often grazes zero, so the plasmon can be many eV wide, and another zero could have counted. Its energy hasn't been tested against measurement."], "structure": {"cell": {"a": 4.625, "c": 24.924}, "sites": [["Y", "3a", 0, 0, 0], ["Mg", "6c", 0, 0, 0.1384], ["Ag", "6c", 0, 0, 0.4411], ["Sn", "6c", 0, 0, 0.2641]], "relaxed_in": "r²SCAN", "starting_structure": "a calculated one from the Alexandria database"}, "values": {"unscreened_plasma_energy_of_free_electrons_eV": 4.42, "polarisation_of_plasmon_and_onset": "none, as they are those of the mean ε", "lowest_plasmon_eV": 12.57, "interband_onset_eV": null, "reflectance_percent": {"450 nm": 54, "550 nm": 52, "633 nm": 52, "650 nm": 52}, "permittivity_at_633_nm": {"ε1": 8.7, "ε2": 23}, "interband_ε2": {"0.5 eV": 7.6, "0.75 eV": 6.4, "1 eV": 10, "1.25 eV": 15, "1.5 eV": 21, "2 eV": 23, "3 eV": 23, "5 eV": 4.9}, "colour_CIELAB": {"L*": 77, "a*": 2, "b*": -2, "C*": 3}, "sunlight_absorbed_by_an_opaque_piece_percent": 48, "daylight_through_a_10_nm_film_percent": 20, "width_of_hyperbolic_range_eV": 0.0, "absorption_of_a_small_sphere_in_water_um2_per_um3": {"400 to 700 nm": 10, "700 to 1350 nm": 5.0}, "mean_interband_ε2_from_800_to_2500_nm": 12}, "ground_state": {"method": "r²SCAN", "program": "dft", "energy_above_hull_meV_per_atom": 44, "magnetic_order": "none"}, "notes_on_the_results": {"notes": ["The free electrons' plasma energy is 4.42 eV (4.4 across c and 4.5 along c). The mean ε₁ first rises through zero at 0.87 eV, but with an ε₂ of 11 that is too damped to count as a plasmon. The lowest zero that is sharp, or has little loss, is the plasmon at 12.57 eV.", "Up to 8 eV, the mean ε₂ of the transitions between bands has a local peak of 23 at 2.0 eV. It is already over 1 at 0.3 eV, the lowest energy that is looked at, so no onset is given. A clear window, in which it stays under 1 just above the plasmon, is looked for only where the plasmon lies under 5 eV.", "Between 0.5 and 5 eV, a small sphere of it in water absorbs with its most prominent peak at 0.83 eV, where its cross-section for each volume is 7.3 μm² per μm³ and ε is −0.27 + 11i for the polarisation that absorbs most. By 5 eV that cross-section has risen further, to 74. The sphere's plasmon needs ε₁ near −3.5 and a small ε₂.", "From 0.84 eV to 0.96 eV, ε₁ is negative for one polarisation and positive for another. But to count as hyperbolic it has to be larger in size than ε₂ in both, and no such range is 0.05 eV wide. Within that stretch it comes nearest at 0.90 eV, where ε is 4.4 + 12i across c and −3.5 + 9.9i along c."]}, "run_times": {"this_property": ["r²SCAN single point with independent-particle optics (7 atoms, 400 k-points, 98 bands, k·p interpolation between the k-points): 59 s on 4 vCPUs (AMD EPYC)."]}}